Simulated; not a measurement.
{"formula": "CuNb2O6", "space_group": "P-1", "property": "refractive index and optical absorption", "method": {"name": "r²SCAN by independent particles, moved to HSE06's gap, without excitons, local fields, phonons or spin–orbit coupling", "program": "dft", "known_error": "We have no test on magnets, and in our tests on 54 other crystals with direct gaps over 1.2 eV, it missed the refractive index measured below the gap by 3% on average."}, "notes": ["The onsets share the error of HSE06's gap. In our tests on nine magnetic oxides of copper, HSE06's gap was always wider than the measured one, by 1.4 eV on average.", "The remaining notes are on the crystal's structure and ground state.", "r²SCAN can choose the wrong magnetic order, or give one to a crystal that really has none."], "caution": "Some of these results are doubtful; see the notes after them.", "structure": {"cell": {"a": 3.849, "b": 5.148, "c": 6.534, "alpha": 66.04, "beta": 85.95, "gamma": 71.2}, "sites": [["Cu", "1a", 0, 0, 0], ["Nb", "2i", 0.1712, 0.636, 0.6416], ["O", "2i", 0.0152, 0.9746, 0.7085], ["O", "2i", 0.2442, 0.3052, 0.8974], ["O", "2i", 0.3134, 0.3937, 0.4263]], "relaxed_in": "r²SCAN", "starting_structure": "a calculated one from the Open Quantum Materials Database"}, "values": {"refractive_index_at_long_wavelengths": 2.1, "electronic_permittivity": 4.4, "refractive_index_at_589_nm": 2.15, "refractive_index_at_589_nm_by_polarisation": {"at 22° from a": 2.01, "at 21° from c": 2.13, "at 34° from b": 2.3}, "birefringence_at_long_wavelengths": 0.268, "birefringence_at_589_nm": 0.295, "abbe_number": 29, "onset_of_direct_absorption_at_1_per_μm_eV": 3.97, "onset_above_band_gap_eV": 0.2, "onset_of_direct_absorption_at_10_per_μm_eV": 4.03, "direct_absorption_at_589_nm_per_μm": 0, "efficiency_of_an_ideal_solar_cell_0.5_μm_thick_by_direct_absorption_percent": 0.0}, "ground_state": {"method": "r²SCAN", "program": "dft", "energy_above_hull_meV_per_atom": 31, "magnetic_order": "antiferromagnetic"}, "notes_on_the_results": {"notes": ["Every transition is moved up by 2.19 eV, which makes the least direct gap 3.97 eV, as in HSE06. The band gap in HSE06 is 3.77 eV, and without phonons nothing is absorbed between the two.", "The transition across r²SCAN's least direct gap is forbidden or nearly so: its Kane energy 2|p|²/m is under 0.01 eV. No transition at that point up to 3.0 eV higher has a mean Kane energy of 1 eV. But absorption is strong just above that gap, so the transition across the least direct gap doesn't describe the edge.", "Some polarisation reaches 1 per μm at 3.97 eV, and at 4.05 eV all of them do, a spread of 0.09 eV. The first polarisation lies at 22° from c and the last nearly perpendicular to the bc plane, 83° apart.", "Up to 11 eV, the mean ε₂, smoothed, has peaks of 2.1 at 4.1 eV and 6.6 at 7.9 eV.", "The shift exceeds the gap that it corrects, so the strength of the absorption near the edge is uncertain. Where that absorption is strong, the index is uncertain too, even at long wavelengths. In a magnet one shift for all transitions is crude, and those within an ion's own shell, which colour many such crystals, are missing.", "The remaining notes are on the crystal's structure and ground state.", "Another structure of this formula, a measured one (COD 1006090) in space group P2_1/c, lies 29 meV per atom below the crystal.", "A non-collinear magnetic order, of which none was calculated, is likely to be lower.", "Without a U, the gap in r²SCAN of a compound with moments on an open d shell can be several times too narrow."]}, "run_times": {"this_property": ["HSE06 single point with band energies (18 atoms, 40 k-points, bands at 6 k-points, spin-polarised): 43 s on 16 vCPUs (AMD EPYC).", "r²SCAN single point with independent-particle optics, 2 runs (18 atoms, 196 k-points, spin-polarised): 35 s (1 k-point for the optics, 46 empty bands) and 13 min (71 empty bands) on 16 vCPUs (AMD EPYC).", "Together these used 3.9 vCPU-hours."]}}